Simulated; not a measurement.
{"series": "NH₂ on the dangling bonds in a stack of Al₂O₃ on Ge(001)", "what_changes": "the site", "about": "These values are gathered from the members' own records, and the series may have further members that aren't given here. A pair of members is compared in the methods that have both. The methods disagree on it if two put it in opposite orders, each by more than any stated margin, and it's otherwise too close to tell if one is within that margin. Signs are counted likewise. A percentage is null where the mean size is within the margin. Agreement between methods doesn't show that they're right.", "quantities": [{"quantity": "the binding energy against the free atoms or radicals, in eV, with the Fermi level at mid-gap in Ge", "methods_and_checks": ["Plane-wave PAW DFT, with waves that fade out about a cutoff of 510 eV and end at 561, the one k-point (¼, ¼, ¼) and 0.01 eV of Gaussian smearing. The meta-GGA r²SCAN and the screened hybrid HSE06 each relaxed all the atoms, at a fixed lattice. The learned potential PET-MAD proposed the forms. Each defect is in its lowest held charge, and a group such as OH is whole unless a note says otherwise. A layer's band edges are calculated apart, in the same functional on a k-mesh, and lined up by the potential at its inner atoms. They are the bulk material's, and lack a thin layer's confinement, though a monolayer's are those of the lone sheet. A crystal's have r²SCAN's shift from spin–orbit coupling, which nothing else has, and a glass's lie in the tails of its bands. Against 10 measured activation energies of H₂'s reaction with dangling bonds and of the H's loss, with zero-point terms, HSE06 was 0.35 eV off on average (16% of their size). That missed our marks, but beat predicting no change between like cases. The others' mean misses were: HISS 0.36 eV (17%), r²SCAN 0.39 eV (18%). At the Si and Ge of a channel, its barriers counted from H₂ in the gas were on average 0.33 eV too low (21%), and its energies to free an H atom 0.48 eV too high (18%). Some of the measured barriers count from H₂ dissolved in the oxide, which could move that first error by 0.1 eV (6%) either way. Those are all in Si, SiGe, SiC or SiO₂, and no other material's, passivant's or step's energy was checked. r²SCAN's anharmonic X–H stretches were on average 2.6% from 12 measured ones, some of them on free surfaces. That failed our check, as it did no better between like cases than predicting no change. Against 10 measured levels of dangling bonds at Si and SiC under SiO₂, HSE06 was 0.58 eV off on average (28% of the gap). That failed our check, as it did no better between like cases than predicting no change. On Si its +1/0 levels were on average 0.31 eV too low (28%), and its 0/−1 levels 0.13 eV too high (12%). On SiC those of a C adatom over a second-layer C, which may not be the measured centre, were 2.01 eV too high (62%). Against 46 measured levels of main-group defects in bulk crystals, placed in the middle of such stacks' channels, HSE06 gave a value for 43, and was 0.13 eV off on average (7% of the gap). That missed our marks, but beat predicting no change between like cases. Against 24 measured levels of transition metals placed likewise, HSE06 was 0.18 eV off on average (13% of the gap). That passed our check. Against 9 measured levels in insulators, which are less surely assigned, HSE06 gave a value for 7, and was 0.54 eV off on average (8% of the insulator's calculated gap), mostly too low. That missed our marks, but beat predicting no change between like cases. Against 36 measured valence offsets at insulators, HSE06 was 0.73 eV off on average (36% of their size), mostly too low. That missed our marks, but beat predicting no change between like cases. HSE06's isotropic hyperfine couplings were a median of 22% from 9 measured ones. That missed our marks, but beat predicting no change between like cases. For Al₂O₃ on Ge(001), the HSE06 barrier for holes from Ge into amorphous Al₂O₃, as a mean over its interfaces, is 0.90 eV (28%) under one laboratory's measurement. "], "members": [{"member": "a dangling bond on Ge, backed by three Ge, at H116, 0.5 Å into the Ge from interface 2, the lower (001) face of Ge under Al₂O₃", "note": "At mid-gap HSE06 has the charge −1 when bare, and 0 with the passivant. The stack was built round an H atom at this site, so a larger passivant may have less room than one that was there as the insulator grew.", "HSE06": 2.45, "HISS": 2.72, "r²SCAN": 2.53}, {"member": "a dangling bond on Ge, backed by two Ge and one O, at H102, 0.8 Å into the Ge from interface 1, the upper (001) face of Ge under Al₂O₃", "note": "At mid-gap HSE06 has the charge −1 when bare, and 0 with the passivant. The stack was built round an H atom at this site, so a larger passivant may have less room than one that was there as the insulator grew. In HSE06 the passivant isn't only a cap, as it also bonds to other atoms: in charge 0, Al133. Such a charge's energies aren't those of one bond.", "HSE06": 3.23, "HISS": 3.45, "r²SCAN": 3.26}], "agreement": {"margin": 0.05, "all methods": {"on_each_member's_sign": {"agree": 2, "disagree": 0}, "on_each_pair's_order": {"agree": 1, "disagree": 0}}, "HISS against HSE06": {"on_each_member's_sign": {"agree": 2, "disagree": 0}, "on_each_pair's_order": {"agree": 1, "disagree": 0}, "mean_difference": 0.245, "mean_absolute_difference_as_percent_of_the_mean_size": 8.6, "mean_absolute_difference_in_changes_between_members_as_percent_of_their_mean_size": 6.4}, "r²SCAN against HSE06": {"on_each_member's_sign": {"agree": 2, "disagree": 0}, "on_each_pair's_order": {"agree": 1, "disagree": 0}, "mean_difference": 0.055, "mean_absolute_difference_as_percent_of_the_mean_size": 1.9, "mean_absolute_difference_in_changes_between_members_as_percent_of_their_mean_size": 6.4}}}, {"quantity": "the energy that passivation takes up, in eV, with atoms exchanged with their elements and the Fermi level at mid-gap in Ge", "methods_and_checks": ["Plane-wave PAW DFT, with waves that fade out about a cutoff of 510 eV and end at 561, the one k-point (¼, ¼, ¼) and 0.01 eV of Gaussian smearing. The meta-GGA r²SCAN and the screened hybrid HSE06 each relaxed all the atoms, at a fixed lattice. The learned potential PET-MAD proposed the forms. Each defect is in its lowest held charge, and a group such as OH is whole unless a note says otherwise. A layer's band edges are calculated apart, in the same functional on a k-mesh, and lined up by the potential at its inner atoms. They are the bulk material's, and lack a thin layer's confinement, though a monolayer's are those of the lone sheet. A crystal's have r²SCAN's shift from spin–orbit coupling, which nothing else has, and a glass's lie in the tails of its bands. Against 10 measured activation energies of H₂'s reaction with dangling bonds and of the H's loss, with zero-point terms, HSE06 was 0.35 eV off on average (16% of their size). That missed our marks, but beat predicting no change between like cases. The others' mean misses were: HISS 0.36 eV (17%), r²SCAN 0.39 eV (18%). At the Si and Ge of a channel, its barriers counted from H₂ in the gas were on average 0.33 eV too low (21%), and its energies to free an H atom 0.48 eV too high (18%). Some of the measured barriers count from H₂ dissolved in the oxide, which could move that first error by 0.1 eV (6%) either way. Those are all in Si, SiGe, SiC or SiO₂, and no other material's, passivant's or step's energy was checked. r²SCAN's anharmonic X–H stretches were on average 2.6% from 12 measured ones, some of them on free surfaces. That failed our check, as it did no better between like cases than predicting no change. Against 10 measured levels of dangling bonds at Si and SiC under SiO₂, HSE06 was 0.58 eV off on average (28% of the gap). That failed our check, as it did no better between like cases than predicting no change. On Si its +1/0 levels were on average 0.31 eV too low (28%), and its 0/−1 levels 0.13 eV too high (12%). On SiC those of a C adatom over a second-layer C, which may not be the measured centre, were 2.01 eV too high (62%). Against 46 measured levels of main-group defects in bulk crystals, placed in the middle of such stacks' channels, HSE06 gave a value for 43, and was 0.13 eV off on average (7% of the gap). That missed our marks, but beat predicting no change between like cases. Against 24 measured levels of transition metals placed likewise, HSE06 was 0.18 eV off on average (13% of the gap). That passed our check. Against 9 measured levels in insulators, which are less surely assigned, HSE06 gave a value for 7, and was 0.54 eV off on average (8% of the insulator's calculated gap), mostly too low. That missed our marks, but beat predicting no change between like cases. Against 36 measured valence offsets at insulators, HSE06 was 0.73 eV off on average (36% of their size), mostly too low. That missed our marks, but beat predicting no change between like cases. HSE06's isotropic hyperfine couplings were a median of 22% from 9 measured ones. That missed our marks, but beat predicting no change between like cases. For Al₂O₃ on Ge(001), the HSE06 barrier for holes from Ge into amorphous Al₂O₃, as a mean over its interfaces, is 0.90 eV (28%) under one laboratory's measurement. "], "members": [{"member": "a dangling bond on Ge, backed by three Ge, at H116, 0.5 Å into the Ge from interface 2, the lower (001) face of Ge under Al₂O₃", "note": "At mid-gap HSE06 has the charge −1 when bare, and 0 with the passivant. The stack was built round an H atom at this site, so a larger passivant may have less room than one that was there as the insulator grew.", "HSE06": -0.97, "HISS": -1.36, "r²SCAN": -1.05}, {"member": "a dangling bond on Ge, backed by two Ge and one O, at H102, 0.8 Å into the Ge from interface 1, the upper (001) face of Ge under Al₂O₃", "note": "At mid-gap HSE06 has the charge −1 when bare, and 0 with the passivant. The stack was built round an H atom at this site, so a larger passivant may have less room than one that was there as the insulator grew. In HSE06 the passivant isn't only a cap, as it also bonds to other atoms: in charge 0, Al133. Such a charge's energies aren't those of one bond.", "HSE06": -1.75, "HISS": -2.1, "r²SCAN": -1.78}], "agreement": {"margin": 0.05, "all methods": {"on_each_member's_sign": {"agree": 2, "disagree": 0}, "on_each_pair's_order": {"agree": 1, "disagree": 0}}, "HISS against HSE06": {"on_each_member's_sign": {"agree": 2, "disagree": 0}, "on_each_pair's_order": {"agree": 1, "disagree": 0}, "mean_difference": -0.37, "mean_absolute_difference_as_percent_of_the_mean_size": 27.2, "mean_absolute_difference_in_changes_between_members_as_percent_of_their_mean_size": 5.1}, "r²SCAN against HSE06": {"on_each_member's_sign": {"agree": 2, "disagree": 0}, "on_each_pair's_order": {"agree": 1, "disagree": 0}, "mean_difference": -0.055, "mean_absolute_difference_as_percent_of_the_mean_size": 4.0, "mean_absolute_difference_in_changes_between_members_as_percent_of_their_mean_size": 6.4}}}]}